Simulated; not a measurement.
{"formula": "Cs2LiYBr6", "space_group": "Fm-3m", "property": "orbital make-up of the electronic states", "method": {"name": "r²SCAN+rVV10, with Löwdin's projections of the states", "program": "our DFT code", "known_error": "In our tests on 61 crystals, our DFT code and VASP agreed within 0.05 eV on a centre and 1 point on a share nine times in ten, but another choice of orbitals often changes a share by 10 to 60% of itself, and typically moves a centre by 0.1 eV, or by 0.3 for an early metal's d and 0.7 for a metal's p."}, "notes": ["Our DFT code projects the states on free atoms' orbitals, made orthogonal by Löwdin's method, and our own script averages over energy, so counts and shares are approximate.", "A shell's centre is the mean energy of the middle 80% of its filled states, over all its element's atoms, and its marks are the means around their 10% and 90% points. Its count includes its share of the bonds, so a formally empty shell has one too.", "Energies are from the valence-band top, and states are counted down to −17 eV. A shell may have gaps between its marks, so its centre is a mean and needn't be a level. Weight in a distant band can pull a mark far out, and the centre too.", "The shares of the highest filled and the lowest empty state are means over any states that are degenerate with them. Those within 0.3 eV can differ, since a flatter band nearby can outweigh that state.", "The rest of the states lies in shells that aren't named, such as most elements' outer s, or in no orbital, as between the atoms. Most metals' empty p shells aren't projected on, so their neighbours' counts and shares take in part of that weight.", "The empty d shell of Cs isn't projected on, so the other atoms' shares take in part of that weight.", "The d shell of Y is wide enough to take in part of the neighbours' states, so its weight in the filled states can be too high.", "These states are calculated without spin–orbit coupling, which would split Br 4p and Cs 5p.", "The remaining notes are on the crystal's structure and ground state.", "The gap of a halide in r²SCAN+rVV10 is typically 25 to 35% too narrow, by our tests."], "values": {"filled_shells": {"Cs 5p": {"electrons_per_atom": 6.0, "centre_eV": -6.51, "lower_mark_eV": -6.6, "upper_mark_eV": -6.5}, "Y 4d": {"electrons_per_atom": 1.7, "centre_eV": null, "lower_mark_eV": null, "upper_mark_eV": -1.1}, "Br 4p": {"electrons_per_atom": 5.6, "centre_eV": -1.22, "lower_mark_eV": -2.4, "upper_mark_eV": -0.3}}, "shares_within_0.3_eV_of_the_valence_band_top_percent": {"Br 4p": 99, "the rest": 1}, "shares_within_0.3_eV_of_the_conduction_band_bottom_percent": {"Y 4d": 80, "Br 4p": 10, "the rest": 10}, "shares_of_the_highest_filled_state_percent": {"Br 4p": 100}, "shares_of_the_lowest_empty_state_percent": {"Y 4d": 78, "Br 4p": 10, "the rest": 13}}, "structure": {"cell": {"a": 10.962}, "sites": [["Cs", "8c", 0.25, 0.25, 0.25], ["Li", "4a", 0, 0, 0], ["Y", "4b", 0.5, 0.5, 0.5], ["Br", "24e", 0.2472, 0, 0]], "relaxed_in": "r²SCAN+rVV10", "starting_structure": "a calculated one from the Materials Project"}, "ground_state": {"method": "r²SCAN+rVV10", "program": "our DFT code", "energy_above_hull_meV_per_atom": 0, "magnetic_order": "none"}, "notes_on_the_results": {"notes": ["Part of Y 4d lies far down, among the s bands, which pull its lower mark down to −13.1 eV, and can pull its centre too, which comes out at −2.93 eV, so neither is given as a value.", "The highest energy at which Cs 5p holds most of the states is −6.41 eV, and the next band begins 3.05 eV above that."]}, "run_times": {"this_property": ["Our DFT code, r²SCAN+rVV10 single point with density of states (10 atoms, 4×4×4 k-mesh, 9×9×9 k-mesh for the density of states): 6 s on 16 vCPUs (Intel Xeon)."]}}